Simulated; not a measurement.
{"formula": "RbBiMnSe3", "space_group": "P2_1/m", "property": "refractive index and optical absorption", "method": {"name": "r²SCAN+rVV10 by independent particles, moved to HSE06's gap, without excitons, local fields, phonons or spin–orbit coupling", "program": "dft", "known_error": "We have no test on magnets, and in our tests on 54 other crystals with direct gaps over 1.2 eV, it missed the refractive index measured below the gap by 3% on average."}, "notes": ["In a magnet one shift for all transitions is crude, and those within an ion's own shell, which colour many such crystals, are missing. If p, d or f levels of Bi form a band edge, spin–orbit coupling mixes them, which can brighten a weak or forbidden transition, though not one that parity forbids, and can shrink the spread between polarisations.", "The onsets share the error of HSE06's gap. In our tests on 44 magnetic insulators of 3d metals, HSE06 missed the measured gap, mostly an edge of absorption, by 0.7 eV on average, and was usually too wide.", "The remaining notes are on the crystal's structure and ground state.", "Without spin–orbit coupling, the gap in r²SCAN+rVV10 of a compound of Pb, Bi or Po can be far wider than the real one, as it is in PbTe and Bi₂Te₃.", "With spin–orbit coupling a gap in r²SCAN+rVV10 is usually too narrow, so it needn't be nearer the real one than the gap without.", "r²SCAN+rVV10 can choose the wrong magnetic order, or give one to a crystal that really has none."], "caution": "Some of these results are doubtful; see the notes after them.", "structure": {"cell": {"a": 9.446, "b": 4.224, "c": 9.817, "beta": 106.75}, "sites": [["Rb", "2e", 0.1961, 0.25, 0.233], ["Bi", "2e", 0.665, 0.25, 0.1319], ["Mn", "2e", 0.081, 0.25, 0.6015], ["Se", "2e", 0.1186, 0.25, 0.8656], ["Se", "2e", 0.5465, 0.25, 0.8393], ["Se", "2e", 0.809, 0.25, 0.4749]], "relaxed_in": "r²SCAN+rVV10", "starting_structure": "a calculated one from the Alexandria database"}, "values": {"refractive_index_at_long_wavelengths": 2.6, "electronic_permittivity": 6.77, "refractive_index_at_589_nm": 2.9, "refractive_index_at_589_nm_by_polarisation": {"at 26° from c": 2.61, "at 42° from a": 3.01, "along b": 3.05}, "birefringence_at_long_wavelengths": 0.283, "birefringence_at_589_nm": 0.432, "abbe_number": null, "onset_of_direct_absorption_at_1_per_μm_eV": 2.49, "onset_above_band_gap_eV": 0.26, "onset_of_direct_absorption_at_10_per_μm_eV": 3.06, "direct_absorption_at_589_nm_per_μm": 0, "efficiency_of_an_ideal_solar_cell_0.5_μm_thick_by_direct_absorption_percent": 11.0}, "ground_state": {"method": "r²SCAN+rVV10", "program": "dft", "energy_above_hull_meV_per_atom": 13, "magnetic_order": "antiferromagnetic"}, "notes_on_the_results": {"notes": ["Every transition is moved up by 0.58 eV, which makes the least direct gap 2.35 eV, as in HSE06. The band gap in HSE06 is 2.24 eV, and without phonons nothing is absorbed between the two.", "The transition across r²SCAN+rVV10's least direct gap is forbidden or nearly so: its Kane energy 2|p|²/m is under 0.01 eV. The first transition at that point whose mean Kane energy is 1 eV or more lies 0.14 eV higher.", "Some polarisation reaches 1 per μm at 2.47 eV, and at 2.65 eV all of them do, a spread of 0.18 eV. The first polarisation lies along b and the last at 27° from c, 90° apart.", "Up to 9 eV, the mean ε₂, smoothed by 0.1 eV, has a peak of 12 at 4.2 eV.", "The mean index rises by 0.3419 from 656 to 486 nm, for an Abbe number of 5.6, which doesn't count, since the crystal absorbs at or near those wavelengths.", "Sunlight (AM1.5G) offers 10.0 mA/cm² above the band gap of 2.24 eV, of which a film 500 nm thick on a mirror, with no reflection at its front, absorbs 6.2 by direct transitions. With only the radiative loss of a perfect absorber with that gap, a film's efficiency would be 11.0%.", "Spin–orbit coupling, which is left out, narrows the band gap by an estimated 0.57 eV, and may move the onsets by as much. The absorption at 589 nm could then be much stronger. A solar cell's efficiency could be far from this one.", "The remaining notes are on the crystal's structure and ground state.", "The ground state's band edges weren't searched for again with spin–orbit coupling, so its gap with that may be too wide."]}, "run_times": {"this_property": ["HSE06 single point with band energies (24 atoms, 15 k-points, bands at 8 k-points, spin-polarised): 71 s on 32 vCPUs (Intel Xeon).", "r²SCAN+rVV10 single point with independent-particle optics (24 atoms, 60 k-points, 30-point k-mesh for the optics, 324 bands, k·p interpolation between the k-points, spin-polarised): 4.0 min on 16 vCPUs (Intel Xeon).", "r²SCAN+rVV10 single point with independent-particle optics (24 atoms, 60 k-points, 1 k-point for the optics, 66 empty bands, spin-polarised): 2.6 min on 16 vCPUs (Intel Xeon).", "Together these used 2.4 vCPU-hours."]}}